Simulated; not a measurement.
{"material": "amorphous SiO₂/largely crystalline HfO₂ with an oxide layer of 75% Y and 25% La", "family": "dipole layers between amorphous silica and largely crystalline hafnia", "design": {"dopant": "Y", "codopant": "La", "share": 25}, "added_cations_1e14_per_cm2": {"La": 1.81, "Y": 5.44}, "method": "Learned potentials made this structure. NEP89 quenched the two films, and PET-MAD relaxed them, and then, with every mass set to 25 u, melted the middle of the stack at 5000 K, held it at 3200 K for 4.5 ps, cooled it to 1400 K in 9 ps and then to 100 K, and relaxed it. r²SCAN at 500 eV (PAW, Γ point, dipole correction) then relaxed it for up to 12 steps, towards 0.12 eV/Å. Atoms tagged 0 stayed where the potentials put them, and those tagged 2 moved as one body. The undoped stacks' and crystalline oxides' values were calculated beforehand in the DFT code, with the same PAW files. A threshold shift is the vacuum step of a blank, which is the same stack with a layer of HfO₂, less this stack's.", "check_against_measurements": "This method missed its check: for six elements, differences between mean shifts were 0.32 V off, where 0.25 was allowed and predicting no change gives 0.44. That supports a large change's direction, and not its size. The other quantities are unchecked. Measured with Y alone, in other stacks: −0.14 V for 0.1 nm of its oxide, and −0.22 V for 0.7 nm (Zheng et al., IEEE Transactions on Electron Devices, 2022).", "limits": "There is no silicon channel, gate metal or fixed charge, and the layer was put at the interface by hand. The potentials have no explicit long-range electrostatics. PET-MAD's energies favour large dipoles more than r²SCAN's do, so it probably exaggerates differences between layers. The slab's free faces can set its gap. The melt's height is fixed by an assumed volume for each oxide, which the added thickness mostly repeats.", "note": "This is one small glass. Its step scatters from glass to glass by 0.6 to 1.2 V, depending on the layer, so only the mean of many is a prediction. A state's shares are as the DFT code divides it among the atoms, and another division would give other shares.", "zero_of_the_shifts": "The blank only adds HfO₂ to HfO₂, which should shift nothing, yet its vacuum step lies 0.26 ± 0.05 V from that of the stack with no layer, for an unknown cause. So the zero of these shifts is unsure by about that much, and those from the blank were mostly more negative than the measured ones.", "threshold_shift_of_all_cells_V": {"mean": -0.357, "standard_error": 0.072, "cells": 128, "mean_from_the_stack_with_no_layer": -0.092}, "r2SCAN": {"vacuum_step_hafnia_less_silica_eV": 0.127, "slab_gap_eV": 3.592, "highest_filled_state_shares": {"O": 0.95, "Si": 0.0, "Hf": 0.02, "La": 0.0, "Y": 0.04}, "lowest_empty_state_shares": {"O": 0.68, "Si": 0.27, "Hf": 0.02, "La": 0.02, "Y": 0.01}, "threshold_shift_V": -1.182, "largest_force_left_eV_per_angstrom": 0.1, "dopants": {"La": {"effective_coordination_number": 5.06, "oxygen_bond_angstrom": 2.395, "share_of_its_oxygens_on_Si": 0.4, "share_of_its_oxygens_on_Hf": 0.5}, "Y": {"effective_coordination_number": 4.98, "oxygen_bond_angstrom": 2.273, "share_of_its_oxygens_on_Si": 0.26, "share_of_its_oxygens_on_Hf": 0.65}}, "Si_O_Si_bridges": 45, "oxygens_on_one_Si": 6, "O_O_bonds": 0}, "structure_from_the_learned_potentials": {"cell_angstrom": [10.5, 10.5, 30.0], "elements": "O Si O O O Si Si Si Si O O Si O O Si O O Si O O O Si O O O O O Si Si Si O O O O O Si O Si O Si O O O Si Si O O O Si Si O O Si O Si O O O O O O Si O O Si O O O O O O Si Hf O O Hf O Hf O Hf O O Hf O Hf O O O O O Hf Hf Hf O O Hf O O O Hf O Hf O Hf O O O O Hf Hf Hf Hf O Hf O O O Hf O O O O O Hf O Hf O O O O Hf O O O O Hf O O O O O Hf O O La O O O Y Y O La Y Y O Y O O Y O O O O O", "tags": "00010110100001111010110111100011010001011100000110011110100001100101011122221121112222111111222122112222111122111222211221212211111221112122221111111111111111111111", "positions_angstrom": [[9.705, 2.914, 5.579], [5.353, 4.503, 6.99], [2.316, 9.972, 6.104], [5.964, 3.79, 10.907], [0.91, 6.389, 7.919], [10.292, 7.07, 10.892], [5.498, 0.105, 12.025], [0.956, 6.766, 6.32], [1.657, 6.974, 13.03], [6.154, 0.969, 8.185], [7.594, 1.298, 6.017], [10.492, 2.656, 8.729], [0.578, 3.699, 7.634], [9.281, 7.745, 15.002], [4.746, 2.736, 11.108], [2.03, 8.43, 12.49], [2.382, 10.096, 10.405], [9.18, 1.547, 6.356], [5.575, 10.249, 10.407], [6.654, 5.392, 6.61], [9.458, 5.876, 10.148], [2.557, 9.853, 12.004], [1.204, 1.643, 9.107], [1.528, 0.44, 12.748], [8.166, 10.245, 15.275], [5.296, 1.715, 12.19], [8.932, 8.059, 10.733], [7.882, 5.614, 7.616], [3.874, 9.891, 6.64], [2.011, 6.292, 9.105], [0.12, 6.745, 12.463], [6.723, 6.235, 10.422], [5.508, 2.968, 6.473], [8.532, 4.328, 15.568], [10.183, 0.298, 6.006], [0.75, 9.684, 6.569], [4.953, 0.424, 5.938], [8.141, 6.878, 9.879], [9.308, 1.839, 7.954], [2.272, 4.499, 11.489], [9.755, 1.822, 12.512], [3.482, 3.497, 11.738], [0.666, 5.363, 5.497], [6.073, 1.426, 6.62], [3.725, 6.947, 6.802], [9.153, 5.271, 6.771], [5.13, 4.514, 8.611], [2.203, 4.905, 9.906], [9.876, 3.345, 11.756], [10.303, 4.247, 6.312], [4.221, 5.457, 6.345], [9.854, 3.133, 10.137], [1.08, 0.078, 9.537], [10.4, 10.464, 10.687], [6.328, 4.769, 9.716], [3.804, 10.355, 8.204], [0.908, 3.874, 12.046], [2.442, 7.147, 5.866], [4.506, 8.368, 6.565], [0.769, 9.697, 8.202], [0.193, 8.203, 6.103], [9.448, 9.351, 14.834], [6.614, 10.259, 13.072], [7.91, 7.113, 8.266], [4.909, 0.551, 9.154], [2.022, 6.824, 14.558], [7.689, 4.542, 8.837], [4.294, 1.936, 9.774], [3.37, 6.848, 8.399], [4.078, 9.895, 12.44], [1.243, 7.295, 10.196], [10.413, 0.346, 12.266], [0.843, 6.496, 24.064], [0.835, 2.494, 22.496], [0.843, 5.019, 22.68], [4.341, 1.242, 24.077], [9.733, 9.028, 20.881], [2.598, 10.026, 19.017], [2.592, 5.346, 24.497], [0.74, 2.579, 20.287], [6.692, 6.309, 17.096], [3.978, 0.408, 15.005], [6.09, 3.905, 22.97], [6.093, 0.094, 24.503], [0.839, 1.239, 24.076], [7.839, 10.273, 22.682], [1.105, 0.653, 19.833], [5.593, 6.497, 19.552], [2.554, 8.916, 20.859], [2.598, 3.29, 20.809], [4.783, 6.792, 17.537], [4.479, 2.595, 20.259], [7.841, 6.495, 24.067], [4.338, 7.743, 22.489], [0.841, 10.274, 22.675], [2.568, 4.252, 17.349], [2.59, 2.536, 24.451], [7.836, 2.495, 22.491], [0.828, 8.734, 18.702], [9.76, 10.09, 19.284], [6.093, 7.785, 24.444], [7.84, 1.244, 24.075], [4.342, 10.27, 22.688], [2.591, 3.904, 22.975], [9.614, 3.705, 20.86], [6.093, 3.763, 20.811], [6.458, 1.507, 19.644], [2.669, 2.86, 15.955], [6.091, 9.157, 22.972], [9.59, 9.16, 22.961], [9.841, 3.639, 16.987], [5.985, 10.132, 19.126], [0.681, 5.011, 16.512], [4.342, 6.49, 24.072], [2.585, 7.788, 24.442], [9.583, 2.54, 24.453], [7.837, 7.745, 22.482], [0.834, 7.427, 20.407], [2.488, 6.334, 20.431], [9.592, 5.35, 24.494], [4.34, 5.019, 22.681], [4.474, 7.806, 15.884], [9.591, 7.79, 24.432], [4.125, 7.455, 20.494], [4.338, 2.491, 22.492], [2.59, 9.156, 22.967], [6.48, 2.407, 15.955], [10.026, 2.046, 15.84], [0.932, 3.34, 18.439], [5.732, 10.277, 17.199], [6.642, 4.436, 16.379], [9.592, 0.096, 24.492], [6.091, 5.344, 24.495], [9.702, 6.566, 19.791], [9.258, 1.484, 19.591], [7.866, 2.944, 20.032], [2.586, 0.093, 24.496], [5.975, 8.877, 20.816], [7.84, 5.022, 22.679], [0.843, 7.744, 22.478], [6.088, 2.536, 24.446], [9.589, 3.907, 22.976], [7.922, 9.299, 18.904], [2.515, 0.353, 17.279], [8.001, 6.135, 13.743], [8.754, 4.167, 12.496], [4.031, 3.213, 18.43], [2.667, 5.843, 12.351], [4.508, 6.207, 14.382], [1.796, 0.91, 15.328], [6.092, 7.469, 13.769], [0.892, 7.33, 16.535], [8.148, 1.9, 14.669], [7.701, 7.366, 20.148], [4.516, 4.98, 16.472], [5.748, 9.432, 15.001], [9.715, 9.779, 13.222], [4.171, 8.585, 18.752], [4.534, 1.59, 16.686], [0.35, 9.668, 15.62], [8.09, 3.756, 18.193], [2.734, 6.293, 17.681], [4.128, 0.662, 19.698], [6.221, 4.867, 14.461]]}, "structure_after_r2SCAN": {"cell_angstrom": [10.5, 10.5, 30.0], "elements": "O Si O O O Si Si Si Si O O Si O O Si O O Si O O O Si O O O O O Si Si Si O O O O O Si O Si O Si O O O Si Si O O O Si Si O O Si O Si O O O O O O Si O O Si O O O O O O Si Hf O O Hf O Hf O Hf O O Hf O Hf O O O O O Hf Hf Hf O O Hf O O O Hf O Hf O Hf O O O O Hf Hf Hf Hf O Hf O O O Hf O O O O O Hf O Hf O O O O Hf O O O O Hf O O O O O Hf O O La O O O Y Y O La Y Y O Y O O Y O O O O O", "tags": "00010110100001111010110111100011010001011100000110011110100001100101011122221121112222111111222122112222111122111222211221212211111221112122221111111111111111111111", "positions_angstrom": [[9.705, 2.914, 5.579], [5.353, 4.503, 6.99], [2.316, 9.972, 6.104], [5.934, 3.793, 10.906], [0.91, 6.389, 7.919], [10.291, 7.073, 10.852], [5.471, 0.108, 12.037], [0.956, 6.766, 6.32], [1.613, 6.921, 13.0], [6.154, 0.969, 8.185], [7.594, 1.298, 6.017], [10.492, 2.656, 8.729], [0.578, 3.699, 7.634], [9.149, 7.464, 14.765], [4.721, 2.733, 11.104], [2.025, 8.398, 12.549], [2.349, 10.074, 10.418], [9.18, 1.547, 6.356], [5.594, 10.274, 10.412], [6.654, 5.392, 6.61], [9.481, 5.894, 10.068], [2.521, 9.82, 12.024], [1.204, 1.643, 9.107], [1.453, 0.379, 12.746], [7.953, 9.815, 15.332], [5.263, 1.716, 12.193], [8.931, 8.063, 10.714], [7.882, 5.614, 7.616], [3.874, 9.891, 6.64], [2.011, 6.292, 9.105], [0.099, 6.721, 12.402], [6.729, 6.235, 10.412], [5.508, 2.968, 6.473], [8.305, 3.918, 15.439], [10.183, 0.298, 6.006], [0.75, 9.684, 6.569], [4.953, 0.424, 5.938], [8.147, 6.88, 9.871], [9.308, 1.839, 7.954], [2.23, 4.477, 11.448], [9.705, 1.817, 12.441], [3.445, 3.484, 11.714], [0.666, 5.363, 5.497], [6.073, 1.426, 6.62], [3.725, 6.947, 6.802], [9.153, 5.271, 6.771], [5.13, 4.514, 8.611], [2.172, 4.88, 9.864], [9.842, 3.328, 11.714], [10.303, 4.247, 6.312], [4.221, 5.457, 6.345], [9.843, 3.143, 10.099], [1.059, 0.074, 9.551], [10.363, 10.438, 10.681], [6.331, 4.768, 9.72], [3.804, 10.355, 8.204], [0.874, 3.859, 12.018], [2.442, 7.147, 5.866], [4.506, 8.368, 6.565], [0.769, 9.697, 8.202], [0.193, 8.203, 6.103], [9.29, 9.075, 14.802], [6.563, 10.291, 13.132], [7.91, 7.113, 8.266], [4.909, 0.551, 9.154], [1.897, 6.622, 14.514], [7.689, 4.542, 8.837], [4.287, 1.935, 9.762], [3.37, 6.848, 8.399], [4.06, 9.879, 12.388], [1.255, 7.313, 10.176], [10.347, 0.331, 12.266], [0.493, 5.928, 23.958], [0.484, 1.926, 22.39], [0.492, 4.451, 22.574], [3.99, 0.674, 23.97], [9.391, 8.496, 20.764], [2.288, 9.558, 18.944], [2.242, 4.778, 24.39], [0.4, 2.079, 20.184], [6.52, 5.893, 17.015], [3.721, 0.016, 14.956], [5.74, 3.337, 22.864], [5.742, -0.474, 24.396], [0.489, 0.671, 23.97], [7.488, 9.705, 22.576], [0.762, 0.151, 19.73], [5.29, 6.004, 19.447], [2.216, 8.386, 20.746], [2.248, 2.774, 20.717], [4.579, 6.34, 17.451], [4.146, 2.078, 20.189], [7.491, 5.927, 23.96], [3.987, 7.175, 22.382], [0.49, 9.706, 22.568], [2.288, 3.831, 17.301], [2.239, 1.968, 24.344], [7.486, 1.927, 22.384], [0.524, 8.25, 18.583], [9.434, 9.587, 19.182], [5.743, 7.217, 24.338], [7.49, 0.676, 23.968], [3.992, 9.702, 22.581], [2.24, 3.336, 22.868], [9.266, 3.186, 20.746], [5.768, 3.234, 20.713], [6.103, 1.036, 19.468], [2.44, 2.496, 15.878], [5.74, 8.589, 22.866], [9.24, 8.592, 22.854], [9.579, 3.198, 16.874], [5.658, 9.639, 19.041], [0.417, 4.591, 16.437], [3.991, 5.922, 23.965], [2.234, 7.22, 24.335], [9.233, 1.972, 24.346], [7.486, 7.177, 22.375], [0.508, 6.915, 20.302], [2.16, 5.831, 20.258], [9.242, 4.782, 24.388], [3.99, 4.451, 22.575], [4.344, 7.418, 15.83], [9.241, 7.222, 24.325], [3.8, 6.955, 20.38], [3.987, 1.923, 22.385], [2.239, 8.588, 22.86], [6.224, 2.0, 15.822], [9.801, 1.625, 15.727], [0.631, 2.872, 18.339], [5.446, 9.868, 17.116], [6.436, 4.025, 16.278], [9.242, -0.472, 24.386], [5.741, 4.776, 24.388], [9.393, 6.062, 19.637], [8.91, 0.967, 19.495], [7.532, 2.441, 19.899], [2.236, -0.475, 24.389], [5.638, 8.357, 20.719], [7.49, 4.454, 22.573], [0.493, 7.176, 22.372], [5.738, 1.968, 24.339], [9.239, 3.339, 22.869], [7.585, 8.805, 18.814], [2.309, 0.001, 17.265], [7.773, 5.839, 13.704], [8.687, 4.207, 12.289], [3.691, 2.733, 18.374], [2.641, 5.836, 12.264], [4.327, 5.889, 14.296], [1.556, 0.551, 15.342], [5.863, 7.212, 13.654], [0.635, 6.908, 16.462], [7.853, 1.383, 14.574], [7.403, 6.882, 20.043], [4.337, 4.533, 16.427], [5.49, 9.106, 14.969], [9.58, 9.853, 13.282], [3.885, 8.124, 18.648], [4.293, 1.219, 16.644], [0.161, 9.294, 15.641], [7.803, 3.267, 18.06], [2.504, 5.874, 17.519], [3.806, 0.138, 19.706], [6.001, 4.551, 14.362]]}, "run_times": ["melt and quench of 2 cells with the learned potential PET-MAD, 64 runs (164 atoms): 2,254 to 5,238 s each on 4 vCPUs (AMD EPYC, Intel Xeon).", "r²SCAN relaxation, 128 runs (164 atoms): 128 to 759 s each on 16 vCPUs (AMD EPYC, Intel Xeon).", "HSE06 single point, 4 runs (164 atoms): 476 to 512 s each on 16 vCPUs (AMD EPYC)."]}